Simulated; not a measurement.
{"formula": "Zr4Ir2N", "space_group": "Fd-3m", "property": "surface energy and work function", "of": {"face": "(1 1 0)", "terminations": ["Zr3Ir2N, with Zr2Ir at 1.61 Å beneath it as cut", "Zr2Ir, with ZrN at 0.59 Å beneath it as cut"]}, "method": {"name": "r²SCAN on a slab", "program": "dft", "known_error": "In our r²SCAN tests, work functions were 0.2 eV too low on average and up to 0.7 (37 faces of 16 crystals), and five elements' mean surface energies within 21% of measurement; compounds' are untested."}, "notes": ["The surface stress is rough: in our test on one face of a metal, it went from 0.8 to 1.9 N/m with the mesh and the thickness.", "The cut breaks 23.8 Zr–Zr (3.23 to 3.32 Å), 18.3 Zr–Ir (2.75 to 3.22 Å), 5.5 Ir–Ir (3.19 Å) and 5.5 Zr–N (2.31 Å) bonds per nm², for the two new faces together.", "The slab's two sides differ, so its energy and stress are their means, and any pair of numbers is in the order of the terminations.", "The slab is bare and stoichiometric. A learned potential (PET-OMat) chose its cut and starting positions, from which r²SCAN relaxed it, with its middle held. A reconstruction may have been missed, and no other thickness was tried.", "The values leave out spin–orbit coupling."], "structure": {"origin_choice": 2, "cell": {"a": 12.423}, "sites": [["Zr", "16c", 0, 0, 0], ["Zr", "48f", 0.4414, 0.125, 0.125], ["Ir", "32e", 0.2159, 0.2159, 0.2159], ["N", "16d", 0.5, 0.5, 0.5]], "relaxed_in": "r²SCAN", "starting_structure": "a calculated one from the Materials Project", "slab": {"atoms": 84, "thickness_A": 13.2, "surface_cell": {"a": 8.78, "b": 12.42, "gamma": 90.0}}}, "values": {"mean_surface_energy_J_per_m2": 2.16, "work_function_eV": [3.44, 3.65], "mean_tensile_surface_stress_averaged_over_directions_N_per_m": 1.4, "outer_atoms_move_out_from_slab_middle_A": [{"Ir": -0.25, "Zr": {"least": -0.17, "greatest": 0.0}, "N": -0.23}, {"Zr": -0.14, "Ir": -0.23}]}, "ground_state": {"method": "r²SCAN", "program": "dft", "energy_above_hull_meV_per_atom": 0, "magnetic_order": "none"}, "run_times": {"this_property": ["The learned potential PET-OMat, first guess at the structure, which DFT may not use (28 atoms): 14 s on 4 vCPUs (AMD EPYC).", "The learned potential PET-OMat, screening and relaxations of candidate slabs, 4 runs: from 80 s (at most 112 atoms, 1 face) to 2.8 min (at most 112 atoms, 6 faces) on 16 vCPUs, summing to 9.2 min.", "r²SCAN relaxation in a fixed cell, 2 runs (cell with vacuum, 7 steps): 73 s (56 atoms, 25 k-points) and 3.0 min (84 atoms, 15 k-points) on 16 vCPUs (AMD EPYC).", "r²SCAN relaxation in a fixed cell (56 atoms, 25 k-points, cell with vacuum, 8 steps): 9 s on one H100 GPU.", "r²SCAN single point, 4 runs: from 3.1 min (28 atoms, 539 k-points) to 5.0 min (28 atoms, 525 k-points) on 4 vCPUs, summing to 15 min.", "r²SCAN single point, 2 runs (cell with vacuum): 2.7 min (84 atoms, 35 k-points) and 2.8 min (56 atoms, 49 k-points) on 16 vCPUs (AMD EPYC).", "r²SCAN relaxation in a fixed cell (56 atoms, 25 k-points, cell with vacuum, 7 steps): 2.1 min on 16 vCPUs (AMD EPYC).", "r²SCAN relaxation in a fixed cell (56 atoms, 25 k-points, cell with vacuum, 9 steps): 7 s on one H100 GPU.", "r²SCAN single point, 2 runs (56 atoms, 49 k-points, cell with vacuum): 66 to 91 s each on 16 vCPUs (AMD EPYC).", "Together these used 7.3 vCPU-hours and 17 s of an H100.", "These runs were for 5 cuts of its faces together."]}}